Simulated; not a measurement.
{"formula": "HfAg4Zn5", "space_group": "P4/mmm", "property": "relaxed structure and formation energy", "method": {"name": "r²SCAN", "program": "dft", "known_error": "On alloys and other crystals with few anions or none in our tests, it missed measured formation enthalpies by 0.05 eV per atom and volumes by 1.5% on average. Its competing phases and elements may have used any of our builds. Put on one zero, their energies agreed within 0.13 meV per atom in nine of ten, but about one magnetic run in fifty ended in another state."}, "notes": ["A learned potential took the relaxation's first steps, and DFT finished it. No distortion of lower symmetry was looked for, except any that an order of spins or orbitals brings, so the crystal may be unstable against one.", "The values with spin–orbit coupling rest on a further run, with no atom moved. All the others leave it out.", "The hull is built from a list of measured and predicted phases of these elements, in the same method. Most of those were relaxed by a learned potential and then loosely by DFT, which in a few left the potential's cell as it was.", "In our tests the cohesive energies of 22 transition metals missed by 0.4 eV per atom on average, and a compound carries its elements' errors in proportion.", "The states at the Fermi level are averaged over about 0.1 eV.", "A label such as Ag1 counts that element's sites, in the structure's order.", "The formation energy is relative to hcp Hf, fcc Ag and hcp Zn.", "Our list of phases has no other structure of this formula, so none was compared."], "structure": {"cell": {"a": 3.044, "c": 17.209}, "sites": [["Hf", "1a", 0, 0, 0], ["Ag", "2g", 0, 0, 0.2077], ["Ag", "2g", 0, 0, 0.4029], ["Zn", "1d", 0.5, 0.5, 0.5], ["Zn", "2h", 0.5, 0.5, 0.1108], ["Zn", "2h", 0.5, 0.5, 0.3049]], "relaxed_in": "r²SCAN", "before_relaxation": {"source": "a calculated one from the Alexandria database", "space_group": "P4/mmm", "cell": {"a": 3.149, "c": 16.688}, "sites": [["Hf", "1a", 0, 0, 0], ["Ag", "2g", 0, 0, 0.2086], ["Ag", "2g", 0, 0, 0.4028], ["Zn", "1d", 0.5, 0.5, 0.5], ["Zn", "2h", 0.5, 0.5, 0.1111], ["Zn", "2h", 0.5, 0.5, 0.306]]}}, "values": {"formation_energy_eV_per_atom": -0.074, "energy_above_hull_meV_per_atom": 46, "cohesive_energy_eV_per_atom": 2.59, "band_gap_eV": 0.0, "states_at_fermi_level_per_eV_per_atom": 0.33, "unenhanced_sommerfeld_coefficient_mJ_per_K2_per_mol_of_atoms": 0.78, "density_g_per_cm3": 9.75, "volume_Å3_per_atom": 15.95, "magnetic_order": "none", "formation_energy_with_spin_orbit_eV_per_atom": -0.074, "band_gap_with_spin_orbit_eV": 0.0, "states_at_fermi_level_with_spin_orbit_per_eV_per_atom": 0.33, "dimensions_of_bonding": 3, "is_polar": false, "nearest_neighbours_Å": {"Ag–Zn": 2.72, "Hf–Zn": 2.88}, "neighbours": {"Hf": "8 Zn at 2.88 Å and 4 Hf at 3.04 Å [cuboctahedron]", "Ag1": "8 Zn (4 at 2.72 and 4 at 2.73 Å) and 4 Ag at 3.04 Å", "Ag2": "8 Zn at 2.73 Å and 4 Ag at 3.04 Å", "Zn1": "8 Ag at 2.73 Å and 4 Zn at 3.04 Å", "Zn2": "4 Ag at 2.72 Å, 4 Hf at 2.88 Å and 4 Zn at 3.04 Å", "Zn3": "8 Ag at 2.73 Å and 4 Zn at 3.04 Å"}, "shortest_distances_of_other_pairs_Å": {"Hf–Ag": 3.57}, "lowest_mixture_of_other_formulas": [{"formula": "Ag2Zn", "space_group": "P-62m", "share_of_atoms": 0.6, "formation_energy_eV_per_atom": -0.038, "structure_is_from": "Alexandria"}, {"formula": "Hf6Zn23", "space_group": "Fm-3m", "share_of_atoms": 0.264, "formation_energy_eV_per_atom": -0.219, "structure_is_from": "Alexandria"}, {"formula": "HfZn2", "space_group": "Fd-3m", "share_of_atoms": 0.136, "formation_energy_eV_per_atom": -0.288, "structure_is_from": "the Materials Project"}], "energy_above_that_mixture_meV_per_atom": 46}, "notes_on_the_results": {"notes": ["No lower state came from starting with parallel or opposed spins."]}, "run_times": {"relaxation_and_ground_state": ["The learned potential PET-MAD, first guess at the structure, which DFT may not use (10 atoms): 11 s on 4 vCPUs (AMD EPYC).", "r²SCAN single point, 8 runs: from 10 s (10 atoms, 256 k-points, light settings) to 28 s (20 atoms, 98 k-points, spin-polarised, light settings) on 4 vCPUs (AMD EPYC), summing to 2.6 min.", "r²SCAN single point, 3 runs (20 atoms, spin-polarised, light settings): from 18 s (98 k-points) to 28 s (128 k-points) on 16 vCPUs (AMD EPYC), summing to 66 s.", "r²SCAN relaxation, 2 runs (10 atoms, 5 steps): 11 s (288 k-points) and 13 s (512 k-points) on 16 vCPUs (AMD EPYC).", "r²SCAN single point with band energies (10 atoms, 324 k-points, bands at 162 k-points): 11 s on 16 vCPUs (AMD EPYC).", "r²SCAN single point with density of states (10 atoms, 162 k-points, 1,296-point k-mesh for the density of states): 22 s on 4 vCPUs (AMD EPYC).", "r²SCAN+SOC single point with density of states (10 atoms, 162 k-points, 1,296-point k-mesh for the density of states): 26 s on 16 vCPUs (AMD EPYC).", "Together these used 46 vCPU-minutes."]}}